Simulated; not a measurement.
{"formula": "CsRb4I5", "space_group": "R-3m", "property": "effective masses", "method": {"name": "r²SCAN+rVV10 without spin–orbit coupling or phonons, as the bare bands' conductivity masses, averaged over each edge's carriers at 300 K", "program": "The DFT code and BoltzTraP2 26.3.1", "known_error": "We have no test on bands as narrow as its holes', whose masses depend strongly on the functional, and whose real carriers often hop as small polarons, while in our tests the electrons' masses of 12 semiconductors were 8% off HSE06's."}, "notes": ["A carrier's mass is the harmonic mean over directions.", "The distance to the next band is the least at one k-point, among the states within 0.1 eV of the edge.", "Spin–orbit coupling on its heavy atoms can change the masses markedly.", "The remaining notes are on the crystal's structure and ground state.", "The gap of a halide in r²SCAN+rVV10 is typically 25 to 35% too narrow, by our tests.", "With spin–orbit coupling a gap in r²SCAN+rVV10 is usually too narrow, so it needn't be nearer the real one than the gap without."], "values": {"electron_mass_mₑ": 0.35, "electron_density_of_states_mass_mₑ": 0.34, "effective_density_of_conduction_states_at_300_K_per_cm3": 5e+18, "conduction_bottom_at": "Γ", "distance_to_the_next_conduction_band_eV": 0.33, "hole_mass_mₑ": 3.3, "hole_masses_by_direction_mₑ": {"in the ab plane": 2.8, "along c": 4.7}, "hole_density_of_states_mass_mₑ": 4.5, "effective_density_of_valence_states_at_300_K_per_cm3": 2.4e+20, "valence_top_at": "Γ", "distance_to_the_next_valence_band_eV": 0.0}, "structure": {"cell": {"a": 5.209, "c": 64.032}, "sites": [["Cs", "3a", 0, 0, 0], ["Rb", "6c", 0, 0, 0.1992], ["Rb", "6c", 0, 0, 0.4024], ["I", "3b", 0, 0, 0.5], ["I", "6c", 0, 0, 0.1016], ["I", "6c", 0, 0, 0.2968]], "relaxed_in": "r²SCAN+rVV10", "starting_structure": "a calculated one from the Alexandria database"}, "ground_state": {"method": "r²SCAN+rVV10", "program": "dft", "energy_above_hull_meV_per_atom": 9, "magnetic_order": "none"}, "run_times": {"this_property": ["r²SCAN+rVV10 single point with band energies, 2 runs (10 atoms, 25 k-points): 20 s (bands at 22 k-points) and 24 s (bands at 20 k-points) on 4 vCPUs (Intel Xeon).", "r²SCAN+rVV10 single point with band energies, 4 runs (10 atoms, 25 k-points): from 7 s (bands at 70 k-points) to 29 s (bands at 320 k-points) on 16 vCPUs, summing to 70 s.", "BoltzTraP2, band interpolation and Boltzmann transport (10 atoms, 15 bands, 147 irreducible k-points): 10 s on 4 vCPUs (AMD EPYC).", "Together these used 22 vCPU-minutes."]}}